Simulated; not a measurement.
{"formula": "Sc6PdAs2S3", "space_group": "C2/m", "property": "relaxed structure and formation energy", "method": {"name": "r²SCAN", "program": "dft", "known_error": "On compounds other than oxides and halides in our tests, it missed measured formation enthalpies by 0.06 eV per atom and volumes by 1.6% on average. Its competing phases and elements may have used any of our builds. Put on one zero, their energies agreed within 0.13 meV per atom in nine of ten, but about one magnetic run in fifty ended in another state."}, "notes": ["A learned potential took the relaxation's first steps, and DFT finished it. No distortion of lower symmetry was looked for, except any that an order of spins or orbitals brings, so the crystal may be unstable against one.", "The hull is built from a list of measured and predicted phases of these elements, in the same method. Most of those were relaxed by a learned potential and then loosely by DFT, which in a few left the potential's cell as it was.", "In our tests the cohesive energies of 22 transition metals missed by 0.4 eV per atom on average, and a compound carries its elements' errors in proportion.", "The states at the Fermi level are averaged over about 0.1 eV.", "A label such as Sc1 counts that element's sites, in the structure's order.", "Our list of phases has no other structure of this formula, so none was compared."], "structure": {"cell": {"a": 16.536, "b": 3.747, "c": 7.616, "beta": 104.6}, "sites": [["Sc", "4i", 0.168, 0, 0.5819], ["Sc", "4i", 0.1693, 0, 0.0802], ["Sc", "4i", 0.4966, 0, 0.2542], ["Pd", "2a", 0, 0, 0], ["As", "4i", 0.336, 0, 0.6716], ["S", "2c", 0, 0, 0.5], ["S", "4i", 0.3314, 0, 0.1686]], "relaxed_in": "r²SCAN", "before_relaxation": {"source": "a calculated one from the Alexandria database", "space_group": "C2/m", "cell": {"a": 16.57, "b": 3.756, "c": 7.631, "beta": 104.6}, "sites": [["Sc", "4i", 0.1677, 0, 0.5834], ["Sc", "4i", 0.1706, 0, 0.0804], ["Sc", "4i", 0.4966, 0, 0.2575], ["Pd", "2a", 0, 0, 0], ["As", "4i", 0.3359, 0, 0.6714], ["S", "2c", 0, 0, 0.5], ["S", "4i", 0.3319, 0, 0.1681]]}}, "values": {"formation_energy_eV_per_atom": -1.686, "energy_above_hull_meV_per_atom": 71, "cohesive_energy_eV_per_atom": 5.26, "band_gap_eV": 0.0, "states_at_fermi_level_per_eV_per_atom": 0.46, "unenhanced_sommerfeld_coefficient_mJ_per_K2_per_mol_of_atoms": 1.08, "density_g_per_cm3": 4.52, "volume_Å3_per_atom": 19.03, "magnetic_order": "none", "dimensions_of_bonding": 3, "is_polar": false, "nearest_neighbours_Å": {"Sc–S": 2.59, "Sc–As": 2.68, "Sc–Pd": 2.7}, "neighbours": {"Sc1": "3 S (2 at 2.67 and 1 at 2.69 Å) and 3 As (2 at 2.68 and 1 at 2.69 Å) [ScS₃As₃ octahedron]", "Sc2": "3 S (1 at 2.59 and 2 at 2.66 Å), 2 As at 2.68 Å and 1 Pd at 2.71 Å", "Sc3": "3 S at 2.64 Å, 1 As at 2.68 Å and 2 Pd at 2.70 Å [ScS₃As, with angles of 90, 91 and 178°]", "Pd": "6 Sc (4 at 2.70 and 2 at 2.71 Å) [octahedron]", "As": "6 Sc (5 at 2.68 and 1 at 2.69 Å)", "S1 and S2": "6 Sc at 2.59 to 2.69 Å"}, "shortest_distances_of_other_pairs_Å": {"Sc–Sc": 3.71, "Pd–Pd": 3.75}, "lowest_mixture_of_other_formulas": [{"formula": "Sc3As2S", "space_group": "Immm", "share_of_atoms": 0.5, "formation_energy_eV_per_atom": -1.797, "structure_is_from": "OQMD"}, {"formula": "ScS", "space_group": "P6_3/mmc", "share_of_atoms": 0.333, "formation_energy_eV_per_atom": -2.123, "structure_is_by_analogy": true}, {"formula": "ScPd", "space_group": "Pm-3m", "share_of_atoms": 0.167, "formation_energy_eV_per_atom": -0.908, "structure_is_from": "the Materials Project"}], "energy_above_that_mixture_meV_per_atom": 71}, "notes_on_the_results": {"notes": ["Through its 3 As and 3 S, Sc1 shares edges with 12 Sc, and corners with 6 Sc (Sc–S/As–Sc 177 to 180°). Through its 2 As and 3 S, Sc2 shares edges with 8 Sc, and corners with 9 Sc (Sc–S/As–Sc 90 to 180°). Through its 1 As and 3 S, Sc3 shares edges with 5 Sc, and corners with 10 Sc (Sc–S/As–Sc 90 to 180°). That count leaves out Pd.", "The formation energy is relative to hcp Sc (ferromagnetic in r²SCAN, unlike the real metal; the moments lower that metal by about 40 meV per Sc atom), fcc Pd (ferromagnetic in r²SCAN, unlike the real metal; the moments lower that metal by about 10 meV per Pd atom), black As (not its usual form) and orthorhombic S₈.", "No lower state came from starting with parallel or opposed spins."]}, "run_times": {"relaxation_and_ground_state": ["The learned potential PET-MAD, first guess at the structure, which DFT may not use (12 atoms): 10 s on 4 vCPUs (AMD EPYC).", "r²SCAN single point, 3 runs (12 atoms): from 15 s (192 k-points, light settings) to 19 s (36 k-points, spin-polarised) on 4 vCPUs (AMD EPYC), summing to 50 s.", "r²SCAN single point, 9 runs: from 10 s (12 atoms, 160 k-points, spin-polarised, light settings) to 38 s (24 atoms, 96 k-points, spin-polarised, light settings) on 16 vCPUs (AMD EPYC), summing to 2.5 min.", "r²SCAN relaxation (12 atoms, 200 k-points, 5 steps): 21 s on 16 vCPUs (AMD EPYC).", "r²SCAN single point with band energies (12 atoms, 225 k-points, bands at 282 k-points): 19 s on 16 vCPUs (AMD EPYC).", "Together these used 54 vCPU-minutes."]}}